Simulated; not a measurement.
{"formula": "W2Co9Ni", "space_group": "P4/mmm", "property": "magnetic ground state among collinear orders", "method": {"name": "r²SCAN", "program": "dft", "known_error": "On metals of V to Ni other than oxides and halides in our tests, it told rightly whether a magnet has a net moment or is an antiferromagnet in 82 of 96, made strong magnets' net moments 14% too large on average, and gave moments to 13 of 22 that have no magnetic order. Its competing phases and elements may have used any of our builds. Put on one zero, their energies agreed within 0.13 meV per atom in nine of ten, but about one magnetic run in fifty ended in another state."}, "notes": ["The moments are spins alone, and a site's is that within a sphere whose radius is about 0.4 of its atom's shortest bond.", "A label such as Co1 counts that element's sites, in the structure's order.", "The values with spin–orbit coupling rest on a further run, with no atom moved and the spins started along c. All the others leave it out.", "r²SCAN puts the magnetic metals Cr, Fe and Co too low in energy beside many of their compounds, so one that has been made can seem unstable, most of all where that element is among its competing phases.", "Plain r²SCAN's moments in the antiferromagnetic metals that we tested were about right where the measured ones are large, but 1 to 2 μB too high where those are about 2 μB or less. Plain r²SCAN also gives moments, small or large, to many metals that have no magnetic order."], "caution": "Some of these results are doubtful; see the notes after them.", "structure": {"cell": {"a": 3.57, "c": 10.512}, "sites": [["W", "2g", 0, 0, 0.3299], ["Co", "1c", 0.5, 0.5, 0], ["Co", "2e", 0, 0.5, 0.5], ["Co", "2h", 0.5, 0.5, 0.3334], ["Co", "4i", 0, 0.5, 0.1583], ["Ni", "1a", 0, 0, 0]], "relaxed_in": "r²SCAN", "starting_structure": "a calculated one from the Alexandria database"}, "values": {"magnetic_order": "antiferromagnetic", "kind_of_order_is_decided_in_this_method": false, "net_moment_μB_per_formula_unit": 0.0, "site_moments_μB": {"W": [0.2, -0.2], "Co1": [1.85, -1.85], "Co3": [0.92, -0.92], "Co4": [1.48, -1.48], "Ni": [0.9, -0.9]}, "with_spin_orbit": {"sizes_of_spin_moments_μB": {"W": 0.2, "Co": {"from": 0.0, "to": 1.86}, "Ni": 0.9}}, "without_it_on_the_same_k_points": {"sizes_of_spin_moments_μB": {"W": 0.2, "Co": {"from": 0.0, "to": 1.86}, "Ni": 0.9}}, "list_of_orders": [{"order": "the ground state's order (spins opposed in none of the Co1–Co4 pairs at 2.44 Å, none of the Co4–Ni pairs at 2.44 Å and all of the Co3–Co3 pairs at 3.51 Å)", "energy_meV_per_magnetic_atom": -0.4}, {"order": "parallel spins", "energy_meV_per_magnetic_atom": 0}, {"order": "spins opposed in half of the Co1–Co4 pairs at 2.44 Å, half of the Co4–Ni pairs at 2.44 Å and all of the Co3–Co3 pairs at 3.51 Å (0.4 μB on Ni)", "energy_meV_per_magnetic_atom": 81}]}, "ground_state": {"method": "r²SCAN", "program": "dft", "energy_above_hull_meV_per_atom": 140}, "notes_on_the_results": {"notes": ["By their coarse meshes of k-points, the list's energies can be several meV off.", "The magnetic order is undecided, since the lowest states are too close to rank with confidence. One of them has a net moment of 8.8 μB per formula unit, and the values are for another. Spins are parallel out to 3.33 Å, and opposed in all of the Co3–Co3 pairs at 3.50 Å and in none of the Co1–Co3 pairs at 3.50 Å.", "This is the lowest state found from 28 collinear starts. The list's distances and energies, per magnetic atom, are from rougher runs with fewer k-points, on the structure relaxed from parallel spins. With the two compared states relaxed and with the full k-points, this state lies 0.5 meV per magnetic atom below parallel spins. The list leaves out further states, from +95 up. The atoms that count as magnetic here are 7/9 of the Co and all of the Ni."]}}